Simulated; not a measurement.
{"step": "CH4* → CH3* + H*", "face": "tetragonal WSi₂(112)", "about": "Part of a network of reactions for the thermal atomic layer deposition of WSi2 on itself. The slab was cut from the crystal at rev-vdW-DF2's lattice (a = 3.226, c = 7.858 Å), and is 8.4 Å thick, with its lowest 57% of atoms held and Si outermost. In rev-vdW-DF2 it had the lowest surface energy of 19 endings of 9 low-index faces that aren't polar, each in its smallest cell, at chemical potentials midway between those of the film's equilibria with its two neighbouring solids. In rev-vdW-DF2's tests of this slab with Cl, CO and an adatom, a finer k-mesh than the energies' moved an energy of adsorption by up to 0.005 eV (0.3%), a wider cell (where the site was the same) by 0.04 eV (2.4%), and more held layers by 0.09 eV (5.5%), where the percentages are of those energies' mean size. Its outer atoms shift off their symmetric places, in patterns that lie within 0.02 eV a cell of one another. The film is taken to be this form of the crystal, though it may grow in another, or be amorphous.", "method": "Plane-wave PAW DFT in our DFT code. rev-vdW-DF2 made the structures and vibrations, from starts that learned potentials proposed, and r²SCAN+rVV10, optB88-vdW and RPBE are single points on those structures. optB88-vdW is close kin to rev-vdW-DF2, so their agreement shows little, and RPBE has no dispersion, so it binds large fragments too weakly. A star marks what is adsorbed. Each fragment is alone in its cell on a clean face, where a film that grows is crowded and rough. Energies are electronic, with no zero-point energy unless they say so. The slab is W24Si60, with its lowest 48 atoms held, in a cell of 1.24 nm² by 25 Å, with a dipole correction. Its k-mesh is 2×2 shifted for structures and 3×3 for energies, which are extrapolated from a Gaussian smearing of 0.2 eV. Each energy had a search for lower electronic states. rev-vdW-DF2's also tested for a magnet, and the other methods have spin only where it found one. Wavenumbers are with the slab held still, so by the reduced mass the stretch of a bond to one of its atoms is too low, by up to about half where that atom is much the lighter. Reactants and products are each at their lowest found, and apart, from runs that aren't among those timed here. Free molecules and solids were relaxed in rev-vdW-DF2 too, in cells and meshes of their own, and each method has one cutoff for them and the slab. Atoms count as bonded within 1.22 times the sum of their covalent radii plus 0.1 Å, and hollows of different stacking aren't told apart.", "search": "The learned potential PET-MAD began 18 scans and 40 guesses with the bonds half made, and refined the lowest, which it also tried at 24 other places. Another learned potential climbed from 32 copies of the lowest tops. DFT tried 3 of the lowest paths, and a lower one may exist. Moves between sites and conformers are taken to be faster than the step. One calculator jumped between all these structures, which is the likely cause of any warning on its trajectory's energy.", "known_errors": ["Against 15 barriers of small molecules on Ru, Rh, Ir and NiAl, derived from measurements (three are those of functionals that match molecular beams, one of them RPBE), the mean absolute error was 0.41 eV (46% of the mean size) in rev-vdW-DF2, 0.50 (55%) in r²SCAN+rVV10, 0.35 (39%) in optB88-vdW and 0.16 (18%) in RPBE. On average rev-vdW-DF2 put the 7 from the gas 0.56 eV (77%) too low, the 5 splittings on the surface 0.29 eV (31%) too low and the 3 recombinations 0.28 eV (22%) too high. In rev-vdW-DF2, 29 differences between them of over 0.2 eV (0.87 on average) were 58% off, and 86% had the right sign. So rev-vdW-DF2 missed our pass mark (0.2 eV and 25%, with differences under 50% off and 85% right in sign). RPBE met it. Trends between faces are barely tested. No measured case had a halogen, a precursor or a large ligand, or was on Mo or a silicide.", "A random 162 steps were searched again on PET-MAD alone, about three times as hard and from another seed. In rev-vdW-DF2 its top was over 0.1 eV lower (about 14% of a typical barrier) in 24, and that much higher in 11. Only 10 of the lower ones were converged saddles that lead to the products, and those were at most 0.5 eV lower.", "As a test of the program alone, VASP made r²SCAN+rVV10 single points on the same structures for 1099 steps of smaller fragments without spin. Its barriers differed from our DFT code's by a mean 0.004 eV (0.6% of their mean size), and by at most 0.03."], "outcome": "The top is a saddle that was converged on DFT's forces, with a negative curvature along its mode. DFT relaxations from its two sides gave the structures before and after it. Those could stop at 0.05 eV/Å, so either may be a shelf and no true minimum.", "top_above_the_reactants_eV": {"rev-vdW-DF2": 1.42, "r²SCAN+rVV10": 1.41, "optB88-vdW": 1.53, "RPBE": 1.57, "range": "0.16 eV, 11% of their mean size (0.12 eV without RPBE)"}, "top_above_the_free_molecule_eV": {"rev-vdW-DF2": 1.28, "r²SCAN+rVV10": 1.27, "optB88-vdW": 1.35, "RPBE": 1.64, "range": "0.37 eV, 27% of their mean size (0.08 eV without RPBE)", "signs": "agree"}, "reaction_energy_eV": {"rev-vdW-DF2": -0.87, "r²SCAN+rVV10": -1.06, "optB88-vdW": -0.86, "RPBE": -0.76, "range": "0.30 eV, 34% of their mean size (0.20 eV without RPBE)", "signs": "agree"}, "rates": {"about": "By transition-state theory, at kT/h over the highest in free energy of the top and the two sides, with no tunnelling, diffusion or count of equivalent paths. Where two fragments meet, a constant is per site, and is to be multiplied by both coverages. The adsorbate's atoms vibrate harmonically on a rigid slab, with imaginary modes and those under 50 cm⁻¹ raised to that, which understates the entropy of what is loosely bound.", "°C": [200, 300, 400], "forward": {"rev-vdW-DF2_zero_point_change_to_the_top_eV": -0.13, "rev-vdW-DF2_prefactor_over_the_top_at_300_°C_per_s": "1.5e+10", "log10_rate_constant_per_s": {"rev-vdW-DF2": [-3.5, -1.2, 0.5], "r²SCAN+rVV10": [-3.4, -1.1, 0.6], "optB88-vdW": [-4.7, -2.1, -0.3], "RPBE": [-5.1, -2.5, -0.6], "range": [1.7, 1.4, 1.2], "range_without_RPBE": [1.3, 1.0, 0.9]}}, "backward": {"rev-vdW-DF2_zero_point_change_to_the_top_eV": -0.08, "rev-vdW-DF2_prefactor_over_the_top_at_300_°C_per_s": "8.3e+12", "log10_rate_constant_per_s": {"rev-vdW-DF2": [-10.7, -6.5, -3.6], "r²SCAN+rVV10": [-12.6, -8.1, -5.0], "optB88-vdW": [-11.8, -7.4, -4.4], "RPBE": [-11.1, -6.9, -3.9], "range": [1.9, 1.6, 1.4], "range_without_RPBE": [1.9, 1.6, 1.4]}}, "from_the_gas": {"about": "Of an ideal gas that is trapped at every collision, and then either leaves or takes this step, on 15 sites a nm².", "collisions_per_site_and_s_at_10_Pa": [20000.0, 18000.0, 17000.0], "log10_chance_per_collision": {"rev-vdW-DF2": [-14.7, -12.4, -10.8], "r²SCAN+rVV10": [-14.6, -12.3, -10.7], "optB88-vdW": [-15.5, -13.1, -11.3], "RPBE": [-18.6, -15.6, -13.5], "range": [4.0, 3.3, 2.8], "range_without_RPBE": [0.9, 0.8, 0.6]}}}, "in_rev-vdW-DF2": {"apart": {"CH4*": "no bond to the slab", "CH3*": "C to 1 Si", "H*": "H to 1 Si"}, "along_the_path": {"before": {"eV_against_the_top_on_the_structures_mesh": -1.48, "parting_C1–H4_Å": 1.1, "bonded": "no bond to the slab"}, "top": {"eV_against_the_top_on_the_structures_mesh": 0.0, "parting_C1–H4_Å": 1.41, "bonded": "C to 1 Si; H to 1 Si"}, "after": {"eV_against_the_top_on_the_structures_mesh": -1.64, "parting_C1–H4_Å": 3.16, "bonded": "C to 1 Si; H to 1 Si"}}, "at_the_top": {"bonds_to_the_slab_Å": {"C1–Si(s)": [2.15], "H4–Si(s)": [1.81]}, "own_bonds_Å": {"C1–H2": 1.1, "C1–H3": 1.11, "C1–H5": 1.1}, "bader_charge_e": -0.34, "bader_charges_e": {"C1": -0.46, "H2": 0.05, "H3": 0.06, "H4": -0.04, "H5": 0.05}, "work_function_eV": {"clean": 4.63, "with_it": 4.21}, "largest_move_of_a_slab_atom_Å": 0.39, "wavenumbers_cm-1": "1261i 100 142 166 398 513 768 945 1104 1345 1386 1412 2885 2969 3039", "structure_Å": "C1 0.00 0.00 2.05; H2 0.15 1.04 2.39; H3 0.92 -0.56 2.33; H4 -0.83 0.38 0.97; H5 -0.84 -0.49 2.56; Si(s) 0.47 -0.44 0.01"}}, "notes": ["No barrier was sought between the gas and its adsorbed state."], "run_times": ["a search for a fragment's poses with the learned potential PET-MAD (89 atoms): 132 s on 16 vCPUs (AMD EPYC).", "a search for a step's saddles with the learned potential PET-MAD (89 atoms): 1,151 s on 16 vCPUs (AMD EPYC).", "rev-vdW-DF2 search for a saddle and its ends in our DFT code, with the learned potential PET-MAD choosing the steps, 2 runs (89 atoms): 506 to 921 s each on 16 vCPUs (AMD EPYC).", "rev-vdW-DF2 relaxation of a slab in our DFT code (84 atoms): 26 s on 16 vCPUs (AMD EPYC).", "rev-vdW-DF2 single point on a slab in our DFT code, with a search for lower electronic states, 3 runs (84 to 89 atoms): 16 to 188 s each on 16 vCPUs (AMD EPYC).", "r²SCAN+rVV10 single point on a slab in our DFT code, with a search for lower electronic states, 2 runs (84 to 89 atoms): 82 to 197 s each on 16 vCPUs (AMD EPYC).", "optB88-vdW single point on a slab in our DFT code, with a search for lower electronic states, 2 runs (84 to 89 atoms): 29 to 63 s each on 16 vCPUs (AMD EPYC).", "RPBE single point on a slab in our DFT code, with a search for lower electronic states, 2 runs (84 to 89 atoms): 19 to 43 s each on 16 vCPUs (AMD EPYC).", "searches for saddles and their ends with a learned potential, and not DFT (89 atoms): 30 s on one shared H100.", "rev-vdW-DF2 force constants of an adsorbate by finite differences in our DFT code (89 atoms): 358 s on 16 vCPUs (AMD EPYC)."]}